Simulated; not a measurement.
{"formula": "MgNiBr4", "space_group": "R-3m", "property": "relaxed structure and formation energy", "method": {"name": "r²SCAN+U+rVV10 (U = 2.4 eV on Ni)", "program": "dft", "known_error": "On oxides and halides with a U in our tests, it missed measured formation enthalpies by 0.03 eV per atom and volumes by 2% on average. Its competing phases and elements may have used any of our builds. Put on one zero, their energies agreed within 0.13 meV per atom in nine of ten, but about one magnetic run in fifty ended in another state."}, "notes": ["A learned potential took the relaxation's first steps, and DFT finished it. No distortion of lower symmetry was looked for, except any that an order of spins or orbitals brings, so the crystal may be unstable against one.", "The hull is built from a list of measured and predicted phases of these elements, in the same method. Most of those were relaxed by a learned potential and then loosely by DFT, which in a few left the potential's cell as it was.", "The energies of the metals with a U, and of O₂, F₂ and Cl₂, each have a shift that is fitted to measured formation enthalpies.", "A label such as Br1 counts that element's sites, in the structure's order.", "Through its 6 Br, Mg shares edges with 6 Mg. Through its 6 Br, Ni shares edges with 6 Ni.", "The formation energy is relative to hcp Mg, Ni's fitted energy and solid Br₂.", "Our list of phases has no other structure of this formula, so none was compared.", "In our tests on five chlorides and bromides, the gap in r²SCAN with a U was up to 1.5 eV too narrow.", "r²SCAN+U+rVV10 can choose the wrong magnetic order, or give one to a crystal that really has none."], "caution": "Some of these results are doubtful; see the notes after them.", "values": {"formation_energy_eV_per_atom": -1.18, "energy_above_hull_meV_per_atom": 8, "band_gap_eV": 2.61, "gap_is_direct": false, "least_direct_gap_eV": 2.95, "density_g_per_cm3": 4.45, "volume_Å3_per_atom": 25.02, "magnetic_order": "ferromagnetic", "kind_of_order_is_decided_in_this_method": false, "net_moment_μB_per_formula_unit": 2.0, "dimensions_of_bonding": 2, "is_polar": false, "nearest_neighbours_Å": {"Ni–Br": 2.57, "Mg–Br": 2.65}, "neighbours": {"Mg": "6 Br at 2.65 Å [MgBr₆ octahedron]", "Ni": "6 Br at 2.57 Å [NiBr₆ octahedron, angles 87 to 93°]", "Br1": "3 Ni at 2.57 Å", "Br2": "3 Mg at 2.65 Å"}, "shortest_distances_of_other_pairs_Å": {"Mg–Mg": 3.74, "Ni–Ni": 3.74}, "lowest_mixture_of_other_formulas": [{"formula": "MgBr2", "space_group": "P-3m1", "share_of_atoms": 0.5, "formation_energy_eV_per_atom": -1.71, "structure_is_from": "the Materials Project"}, {"formula": "NiBr2", "space_group": "R-3m", "share_of_atoms": 0.5, "formation_energy_eV_per_atom": -0.666, "structure_is_from": "the Materials Project"}], "energy_above_that_mixture_meV_per_atom": 8}, "structure": {"cell": {"a": 3.737, "c": 37.242}, "sites": [["Mg", "3a", 0, 0, 0], ["Ni", "3b", 0, 0, 0.5], ["Br", "6c", 0, 0, 0.1289], ["Br", "6c", 0, 0, 0.2922]], "relaxed_in": "r²SCAN+U+rVV10 (U = 2.4 eV on Ni)", "before_relaxation": {"source": "a calculated one, made by putting other elements into a structure from the Materials Project or the Crystallography Open Database and relaxing it with the learned potential PET-OMat", "space_group": "R-3m", "cell": {"a": 3.78, "c": 40.96}, "sites": [["Mg", "3a", 0, 0, 0], ["Ni", "3b", 0, 0, 0.5], ["Br", "6c", 0, 0, 0.1331], ["Br", "6c", 0, 0, 0.2957]]}}, "notes_on_the_results": {"notes": ["The strongest bonds, judged by their lengths, form layers, and the shortest contact between those is Br–Br at 3.92 Å.", "The magnetic order is undecided, since the lowest states are too close to rank with confidence.", "Occupations of the d shells' natural orbitals, out of 1 for each spin, with U = 2.4 eV on Ni: Ni, majority 1.00 × 5 and minority 1.00 × 3, 0.20 × 2.", "The band gap runs from the top of the valence bands at the zone-boundary point k = (0, 0, 1.5) in the majority spin to the bottom of the conduction bands at a point near k = (0, 0.22, 0.91) in the other. The least direct gap within one spin lies at a point near k = (0, 0.17, 0.33). Here k is in the reciprocal axes of the conventional cell."]}, "run_times": {"relaxation_and_ground_state": ["r²SCAN+U+rVV10 single point, 12 runs: from 3 s (6 atoms, 49 k-points, light settings) to 6 s (12 atoms, 64 k-points, spin-polarised, light settings) on 4 vCPUs (AMD EPYC), summing to 55 s.", "r²SCAN+U+rVV10 single point, 5 runs (spin-polarised, light settings): from 5 s to 16 s (both of those: 12 atoms, 64 k-points) on 16 vCPUs, summing to 50 s.", "r²SCAN+U+rVV10 relaxation, 2 runs (6 atoms, 100 k-points, spin-polarised): 5 s (2 steps) and 12 s (7 steps) on 4 vCPUs (AMD EPYC).", "r²SCAN+U+rVV10 relaxation, 3 runs (spin-polarised, 2 steps): from 6 s (6 atoms, 256 k-points) to 10 s (12 atoms, 169 k-points) on 16 vCPUs (Intel Xeon), summing to 23 s.", "r²SCAN+U+rVV10 single point with band energies (6 atoms, 338 k-points, bands at 60 k-points, spin-polarised): 10 s on 16 vCPUs (Intel Xeon).", "r²SCAN+U+rVV10 single point with band energies, 2 runs (6 atoms, 338 k-points, spin-polarised): 7 s (bands at 11 k-points) and 10 s (bands at 32 k-points) on 4 vCPUs (AMD EPYC).", "Together these used 28 vCPU-minutes."]}}